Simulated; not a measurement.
{"material": "amorphous SiO₂/largely crystalline HfO₂ with an oxide layer of 75% La and 25% Sm", "family": "dipole layers between amorphous silica and largely crystalline hafnia", "design": {"dopant": "La", "codopant": "Sm", "share": 25}, "added_cations_1e14_per_cm2": {"La": 5.44, "Sm": 1.81}, "method": "Learned potentials made this structure. NEP89 quenched the two films, and PET-MAD relaxed them, and then, with every mass set to 25 u, melted the middle of the stack at 5000 K, held it at 3200 K for 4.5 ps, cooled it to 1400 K in 9 ps and then to 100 K, and relaxed it. r²SCAN in our DFT code at 500 eV (PAW, Γ point, dipole correction) then relaxed it for up to 12 steps, towards 0.12 eV/Å. Atoms tagged 0 stayed where the potentials put them, and those tagged 2 moved as one body. The undoped stacks' and crystalline oxides' values were calculated beforehand in our DFT code, with the same PAW files. A threshold shift is the vacuum step of a blank, which is the same stack with a layer of HfO₂, less this stack's. The learned potential is poor for open 4f shells, so it melted Y in place of Sm, and only the DFT relaxation tells the two apart. There Sm is trivalent, with its 4f electrons held in the core, so their levels are left out of the gap.", "check_against_measurements": "This method missed its check: for six elements, differences between mean shifts were 0.32 V off, where 0.25 was allowed and predicting no change gives 0.44. That supports a large change's direction, and not its size. The other quantities are unchecked. No measured shift was compared for Sm.", "limits": "There is no silicon channel, gate metal or fixed charge, and the layer was put at the interface by hand. The potentials have no explicit long-range electrostatics. PET-MAD's energies favour large dipoles more than r²SCAN's do, so it probably exaggerates differences between layers. The slab's free faces can set its gap. The melt's height is fixed by an assumed volume for each oxide, which the added thickness mostly repeats.", "note": "This is one small glass. Its step scatters from glass to glass by 0.6 to 1.2 V, depending on the layer, so only the mean of many is a prediction. A state's shares are as our DFT code divides it among the atoms, and another division would give other shares.", "caution": "Some of these results are doubtful; see the notes after them.", "zero_of_the_shifts": "The blank only adds HfO₂ to HfO₂, which should shift nothing, yet its vacuum step lies 0.26 ± 0.05 V from that of the stack with no layer, for an unknown cause. So the zero of these shifts is unsure by about that much, and those from the blank were mostly more negative than the measured ones.", "threshold_shift_of_all_cells_V": {"mean": -0.629, "standard_error": 0.072, "cells": 127, "mean_from_the_stack_with_no_layer": -0.373}, "r2SCAN": {"vacuum_step_hafnia_less_silica_eV": -1.543, "slab_gap_eV": 3.906, "highest_filled_state_shares": {"Si": 0.02, "O": 0.93, "Hf": 0.0, "La": 0.04, "Sm": 0.01}, "lowest_empty_state_shares": {"Si": 0.0, "O": 0.39, "Hf": 0.6, "La": 0.0, "Sm": 0.0}, "threshold_shift_V": 0.17, "largest_force_left_eV_per_angstrom": 0.103, "dopants": {"La": {"effective_coordination_number": 5.58, "oxygen_bond_angstrom": 2.446, "share_of_its_oxygens_on_Si": 0.41, "share_of_its_oxygens_on_Hf": 0.67}, "Sm": {"effective_coordination_number": 5.3, "oxygen_bond_angstrom": 2.328, "share_of_its_oxygens_on_Si": 0.56, "share_of_its_oxygens_on_Hf": 0.33}}, "Si_O_Si_bridges": 40, "oxygens_on_one_Si": 16, "O_O_bonds": 0}, "structure_from_the_learned_potentials": {"cell_angstrom": [10.5, 10.5, 29.0], "elements": "Si Si Si O Si O Si O O O O Si Si Si Si O O Si O Si Si O O Si O Si O O Si O O Si O Si O Si Si O Si Si Si O O O O O O O O Si O O O O Si O O O O O O O O O O O O O O O O O O Hf Hf O O O O O O O O O Hf O O O O O O O O Hf O O O Hf O Hf O O Hf O Hf Hf Hf O O O Hf O O Hf Hf O O Hf O O Hf Hf O O O Hf Hf O O Hf Hf O Hf O O O O Hf Hf O O Hf O O La La La La O Sm La O O O Sm O O O O O La O O O", "tags": "10111100011101110101110110100110100001000111000001010100100100000101011121111211211122212221211122121122112222222211222211212111121121211212122111111111111111111111", "positions_angstrom": [[3.128, 6.734, 11.265], [4.583, 10.281, 5.994], [6.15, 6.869, 11.07], [9.064, 1.037, 17.859], [2.337, 7.916, 15.656], [8.28, 4.003, 9.976], [7.96, 3.932, 8.38], [3.571, 0.845, 5.236], [2.392, 4.998, 7.498], [3.873, 0.489, 13.499], [5.827, 6.839, 9.517], [8.021, 1.005, 16.581], [2.43, 1.911, 5.753], [5.372, 0.802, 12.947], [4.401, 2.151, 10.441], [3.194, 1.087, 9.938], [4.439, 0.126, 7.597], [3.252, 4.023, 12.711], [9.932, 1.533, 7.252], [8.519, 5.207, 11.062], [9.724, 10.354, 10.771], [4.708, 6.829, 11.837], [4.771, 2.489, 8.774], [7.521, 9.205, 12.507], [6.898, 8.24, 11.37], [3.667, 1.329, 8.398], [3.107, 6.377, 9.67], [2.744, 3.464, 5.325], [8.448, 7.494, 6.551], [7.822, 2.505, 15.97], [6.231, 9.932, 13.16], [3.612, 7.319, 6.281], [2.598, 5.478, 12.21], [7.721, 10.218, 5.812], [0.664, 5.128, 5.632], [2.115, 6.365, 8.329], [6.062, 6.389, 8.019], [9.541, 4.887, 12.246], [2.249, 4.91, 5.873], [8.604, 1.15, 8.106], [9.87, 1.815, 5.648], [3.877, 3.389, 11.32], [10.105, 8.882, 10.131], [8.917, 6.545, 10.198], [9.361, 3.34, 5.311], [0.924, 1.578, 5.184], [7.606, 2.42, 7.921], [9.434, 7.773, 7.828], [8.337, 8.736, 5.51], [9.911, 7.477, 9.332], [4.711, 6.505, 7.159], [5.385, 1.24, 11.341], [7.852, 10.403, 7.425], [0.417, 0.413, 11.706], [9.651, 4.77, 6.054], [9.295, 4.494, 7.627], [0.71, 6.552, 9.085], [6.132, 10.405, 5.467], [3.072, 6.178, 5.225], [7.013, 5.617, 11.637], [4.128, 8.732, 5.695], [7.008, 7.414, 7.244], [8.808, 6.131, 5.72], [6.715, 4.896, 8.009], [2.352, 7.602, 7.29], [3.482, 9.021, 15.967], [8.712, 0.802, 5.069], [2.324, 8.028, 11.712], [2.51, 1.845, 7.38], [9.166, 0.818, 9.576], [8.445, 10.287, 11.774], [1.979, 3.256, 13.306], [8.598, 1.655, 23.858], [3.104, 6.82, 19.831], [8.371, 10.334, 19.593], [6.915, 6.589, 18.106], [7.042, 1.405, 19.81], [8.568, 3.406, 21.903], [1.683, 2.392, 17.038], [1.486, 7.527, 17.005], [0.914, 8.641, 23.931], [4.25, 8.672, 20.191], [0.266, 4.429, 15.304], [9.636, 8.73, 20.244], [4.723, 5.143, 22.388], [8.602, 8.647, 23.867], [8.566, 10.394, 21.911], [6.536, 8.094, 15.814], [5.843, 3.396, 22.091], [3.353, 1.648, 23.87], [8.571, 6.905, 21.902], [4.418, 1.717, 20.27], [0.598, 6.899, 22.102], [8.178, 3.157, 19.777], [5.009, 4.877, 16.446], [1.798, 8.344, 19.788], [3.354, 8.638, 23.858], [7.312, 6.896, 23.484], [2.972, 6.47, 15.177], [9.978, 5.151, 22.389], [7.572, 5.087, 20.083], [4.832, 2.018, 16.334], [7.307, 3.401, 23.484], [3.319, 6.877, 21.91], [0.233, 8.294, 18.396], [2.776, 10.256, 19.784], [9.978, 8.646, 22.4], [3.313, 10.4, 21.913], [3.314, 3.387, 21.904], [3.352, 5.134, 23.864], [9.979, 1.649, 22.396], [0.912, 1.649, 23.926], [0.909, 5.149, 23.922], [7.31, 10.398, 23.492], [8.137, 7.022, 19.723], [7.124, 4.932, 14.964], [0.591, 3.399, 22.105], [2.063, 10.394, 23.501], [6.163, 8.644, 23.915], [0.592, 10.396, 22.118], [0.397, 1.799, 18.45], [5.598, 5.116, 18.443], [6.157, 5.147, 23.913], [1.845, 1.77, 19.903], [8.599, 5.155, 23.854], [2.999, 3.404, 19.934], [5.97, 3.269, 15.187], [9.715, 3.547, 18.547], [9.759, 6.519, 18.721], [2.062, 6.89, 23.494], [5.405, 1.739, 18.434], [9.488, 6.888, 15.573], [4.722, 1.648, 22.393], [2.051, 5.087, 19.311], [6.16, 1.654, 23.917], [9.646, 1.558, 20.287], [7.057, 8.82, 19.691], [4.73, 8.642, 22.391], [8.418, 8.551, 15.622], [5.838, 10.398, 22.107], [6.71, 0.375, 17.382], [2.062, 3.395, 23.492], [5.844, 6.893, 22.093], [4.538, 5.158, 20.293], [0.063, 2.299, 13.94], [5.412, 6.428, 14.566], [8.88, 4.948, 16.66], [5.471, 8.676, 17.844], [1.372, 8.355, 14.417], [3.058, 0.748, 15.946], [0.348, 6.174, 13.739], [8.611, 0.082, 15.404], [4.139, 6.669, 18.159], [8.355, 8.34, 13.574], [2.002, 9.89, 12.852], [8.961, 8.954, 17.668], [6.731, 3.408, 18.263], [1.066, 10.312, 18.429], [4.419, 4.229, 13.844], [1.338, 0.714, 14.584], [2.547, 4.68, 16.703], [3.951, 0.172, 18.199], [4.112, 3.443, 18.338], [6.123, 1.994, 13.707]]}, "structure_after_r2SCAN": {"cell_angstrom": [10.5, 10.5, 29.0], "elements": "Si Si Si O Si O Si O O O O Si Si Si Si O O Si O Si Si O O Si O Si O O Si O O Si O Si O Si Si O Si Si Si O O O O O O O O Si O O O O Si O O O O O O O O O O O O O O O O O O Hf Hf O O O O O O O O O Hf O O O O O O O O Hf O O O Hf O Hf O O Hf O Hf Hf Hf O O O Hf O O Hf Hf O O Hf O O Hf Hf O O O Hf Hf O O Hf Hf O Hf O O O O Hf Hf O O Hf O O La La La La O Sm La O O O Sm O O O O O La O O O", "tags": "10111100011101110101110110100110100001000111000001010100100100000101011121111211211122212221211122121122112222222211222211212111121121211212122111111111111111111111", "positions_angstrom": [[3.082, 6.71, 11.224], [4.583, 10.281, 5.994], [6.108, 6.933, 11.028], [9.049, 1.095, 17.552], [2.328, 7.971, 15.458], [8.244, 4.023, 9.98], [7.96, 3.932, 8.38], [3.571, 0.845, 5.236], [2.392, 4.998, 7.498], [3.944, 0.58, 13.382], [5.781, 6.852, 9.492], [8.011, 1.076, 16.278], [2.43, 1.911, 5.753], [5.456, 0.835, 12.845], [4.465, 2.123, 10.403], [3.224, 1.062, 9.944], [4.439, 0.126, 7.597], [3.304, 4.0, 12.602], [9.932, 1.533, 7.252], [8.476, 5.232, 11.054], [9.719, 10.393, 10.716], [4.655, 6.923, 11.793], [4.771, 2.489, 8.774], [7.526, 9.22, 12.403], [6.837, 8.328, 11.248], [3.667, 1.329, 8.398], [3.129, 6.39, 9.632], [2.744, 3.464, 5.325], [8.448, 7.494, 6.551], [7.874, 2.586, 15.692], [6.278, 9.954, 13.124], [3.612, 7.319, 6.281], [2.588, 5.405, 12.089], [7.721, 10.218, 5.812], [0.664, 5.128, 5.632], [2.115, 6.365, 8.329], [6.062, 6.389, 8.019], [9.502, 4.859, 12.215], [2.249, 4.91, 5.873], [8.604, 1.15, 8.106], [9.87, 1.815, 5.648], [3.975, 3.384, 11.242], [10.111, 8.911, 10.106], [8.923, 6.575, 10.216], [9.361, 3.34, 5.311], [0.924, 1.578, 5.184], [7.606, 2.42, 7.921], [9.434, 7.773, 7.828], [8.337, 8.736, 5.51], [9.916, 7.49, 9.328], [4.711, 6.505, 7.159], [5.48, 1.182, 11.222], [7.852, 10.403, 7.425], [0.418, 0.559, 11.541], [9.651, 4.77, 6.054], [9.295, 4.494, 7.627], [0.715, 6.562, 9.098], [6.132, 10.405, 5.467], [3.072, 6.178, 5.225], [6.978, 5.697, 11.617], [4.128, 8.732, 5.695], [7.008, 7.414, 7.244], [8.808, 6.131, 5.72], [6.715, 4.896, 8.009], [2.352, 7.602, 7.29], [3.51, 9.031, 15.748], [8.712, 0.802, 5.069], [2.146, 7.911, 11.682], [2.51, 1.845, 7.38], [9.129, 0.86, 9.57], [8.474, 10.318, 11.744], [2.11, 3.148, 13.212], [8.491, 1.709, 23.541], [3.016, 6.87, 19.509], [8.301, 10.388, 19.273], [6.871, 6.661, 17.821], [6.987, 1.473, 19.5], [8.461, 3.459, 21.587], [1.657, 2.532, 16.848], [1.543, 7.504, 16.827], [0.806, 8.695, 23.615], [4.164, 8.724, 19.88], [0.287, 4.566, 15.031], [9.584, 8.801, 19.936], [4.616, 5.197, 22.071], [8.495, 8.701, 23.551], [8.458, 10.448, 21.595], [6.528, 8.183, 15.581], [5.735, 3.45, 21.775], [3.245, 1.701, 23.553], [8.464, 6.959, 21.586], [4.352, 1.796, 19.969], [0.491, 6.953, 21.786], [8.13, 3.215, 19.465], [4.99, 4.964, 16.186], [1.71, 8.407, 19.514], [3.247, 8.692, 23.541], [7.205, 6.95, 23.168], [2.901, 6.551, 14.85], [9.871, 5.205, 22.072], [7.548, 5.147, 19.774], [4.857, 2.112, 16.077], [7.2, 3.454, 23.167], [3.212, 6.93, 21.593], [0.193, 8.354, 18.105], [2.718, 10.307, 19.481], [9.871, 8.7, 22.084], [3.206, 10.454, 21.596], [3.206, 3.441, 21.588], [3.245, 5.188, 23.547], [9.872, 1.702, 22.08], [0.804, 1.703, 23.61], [0.802, 5.203, 23.605], [7.203, 10.452, 23.175], [8.085, 7.096, 19.422], [7.138, 5.042, 14.769], [0.483, 3.452, 21.789], [1.956, 10.448, 23.185], [6.056, 8.698, 23.599], [0.484, 10.45, 21.801], [0.353, 1.845, 18.18], [5.548, 5.19, 18.158], [6.05, 5.201, 23.597], [1.778, 1.796, 19.642], [8.492, 5.209, 23.538], [2.934, 3.442, 19.61], [5.997, 3.371, 14.965], [9.684, 3.598, 18.275], [9.721, 6.588, 18.448], [1.955, 6.944, 23.178], [5.376, 1.819, 18.136], [9.547, 7.03, 15.455], [4.614, 1.702, 22.077], [1.982, 5.138, 19.01], [6.052, 1.707, 23.6], [9.58, 1.598, 19.979], [6.992, 8.884, 19.428], [4.623, 8.696, 22.075], [8.404, 8.634, 15.413], [5.73, 10.451, 21.791], [6.697, 0.448, 17.078], [1.955, 3.448, 23.176], [5.737, 6.947, 21.776], [4.452, 5.218, 19.991], [0.003, 2.443, 13.651], [5.396, 6.528, 14.395], [8.883, 5.032, 16.425], [5.423, 8.752, 17.588], [1.299, 8.514, 14.323], [3.006, 0.838, 15.716], [0.322, 6.387, 13.539], [8.592, 0.137, 15.108], [4.099, 6.728, 17.868], [8.377, 8.264, 13.375], [2.036, 10.003, 12.649], [8.895, 9.043, 17.442], [6.704, 3.49, 17.948], [1.07, 10.364, 18.055], [4.482, 4.284, 13.685], [1.218, 0.796, 14.349], [2.483, 4.787, 16.426], [3.934, 0.246, 17.933], [4.088, 3.517, 18.049], [6.216, 2.066, 13.511]]}, "notes_on_the_results": {"known_limit": "Where our DFT code holds a lanthanide's 4f shell in the core, it uses pslibrary's PAW files with an added f projector. That projector was set by agreement with VASP, so a repeat in VASP isn't wholly independent. "}, "run_times": ["melt and quench of 2 cells with the learned potential PET-MAD, 64 runs (164 atoms): 2,258 to 6,462 s each on 4 vCPUs (AMD EPYC, Intel Xeon).", "r²SCAN relaxation in our DFT code, 128 runs (164 atoms): 135 to 974 s each on 16 vCPUs (AMD EPYC, Intel Xeon).", "HSE06 single point in our DFT code, 4 runs (164 atoms): 419 to 680 s each on 16 vCPUs (AMD EPYC, Intel Xeon)."]}